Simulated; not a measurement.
{"formula": "Ba4Sn2Bi5", "space_group": "P2/m", "property": "Bader charges", "method": {"name": "r²SCAN+rVV10, with Bader's analysis of the density", "program": "our DFT code", "known_error": "In our tests on over 100 crystals, our DFT code's and VASP's mean charges of an element differed by 0.01 e in the median, and by about 0.3 e at most, in perchlorates, where our DFT code's match a calculation with all the electrons."}, "notes": ["A Bader charge is not an oxidation state: in a salt it's usually smaller, and in an alloy it also counts how the atoms share the space.", "Our own script averages the atoms' charges, and gives any maximum of the density on a bond between two like atoms of a non-metal or metalloid to those atoms.", "Electrons between the atoms, as in an electride, count as an atom's unless the density has a maximum there.", "The values leave out spin–orbit coupling."], "values": {"mean_charges_e": {"Ba": 1.25, "Sn": -0.69, "Bi": -0.72}, "mean_basin_volumes_Å3": {"Ba": 30.4, "Sn": 37.4, "Bi": 43.3}}, "structure": {"cell": {"a": 8.309, "b": 5.115, "c": 9.743, "beta": 94.91}, "sites": [["Ba", "2m", 0.2551, 0, 0.5988], ["Ba", "2m", 0.2721, 0, 0.1211], ["Sn", "2n", 0.413, 0.5, 0.3677], ["Bi", "1b", 0, 0.5, 0], ["Bi", "2n", 0.0442, 0.5, 0.3361], ["Bi", "2n", 0.3585, 0.5, 0.8658]], "relaxed_in": "r²SCAN+rVV10", "starting_structure": "a calculated one from the Alexandria database"}, "ground_state": {"method": "r²SCAN+rVV10", "program": "our DFT code", "energy_above_hull_meV_per_atom": 38, "magnetic_order": "none"}, "run_times": {"this_property": ["Our DFT code, r²SCAN+rVV10 single point with Bader charges (11 atoms, 210 k-points): 20 s on 16 vCPUs (AMD EPYC)."]}}